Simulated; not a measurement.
{"material": "amorphous SiO₂/largely crystalline HfO₂ with an oxide layer of 50% Rb and 50% Zr", "family": "dipole layers between amorphous silica and largely crystalline hafnia", "design": {"dopant": "Rb", "codopant": "Zr", "share": 50}, "added_cations_1e14_per_cm2": {"Rb": 3.63, "Zr": 3.63}, "method": "Learned potentials made this structure. NEP89 quenched the two films, and PET-MAD relaxed them, and then, with every mass set to 25 u, melted the middle of the stack at 5000 K, held it at 3200 K for 4.5 ps, cooled it to 1400 K in 9 ps and then to 100 K, and relaxed it. r²SCAN at 500 eV (PAW, Γ point, dipole correction) then relaxed it for up to 12 steps, towards 0.12 eV/Å. Atoms tagged 0 stayed where the potentials put them, and those tagged 2 moved as one body. The undoped stacks' and crystalline oxides' values were calculated beforehand in the DFT code, with the same PAW files. A threshold shift is the vacuum step of a blank, which is the same stack with a layer of HfO₂, less this stack's.", "check_against_measurements": "This method missed its check: for six elements, differences between mean shifts were 0.32 V off, where 0.25 was allowed and predicting no change gives 0.44. That supports a large change's direction, and not its size. The other quantities are unchecked. No measured shift was compared for Rb. No measured shift was compared for Zr.", "limits": "There is no silicon channel, gate metal or fixed charge, and the layer was put at the interface by hand. The potentials have no explicit long-range electrostatics. PET-MAD's energies favour large dipoles more than r²SCAN's do, so it probably exaggerates differences between layers. The slab's free faces can set its gap. The melt's height is fixed by an assumed volume for each oxide, which the added thickness mostly repeats.", "note": "This is one small glass. Its step scatters from glass to glass by 0.6 to 1.2 V, depending on the layer, so only the mean of many is a prediction. A state's shares are as the DFT code divides it among the atoms, and another division would give other shares.", "zero_of_the_shifts": "The blank only adds HfO₂ to HfO₂, which should shift nothing, yet its vacuum step lies 0.26 ± 0.05 V from that of the stack with no layer, for an unknown cause. So the zero of these shifts is unsure by about that much, and those from the blank were mostly more negative than the measured ones.", "threshold_shift_of_all_cells_V": {"mean": -1.13, "standard_error": 0.084, "cells": 127, "mean_from_the_stack_with_no_layer": -0.869}, "r2SCAN": {"vacuum_step_hafnia_less_silica_eV": -1.166, "slab_gap_eV": 4.039, "highest_filled_state_shares": {"O": 0.93, "Si": 0.0, "Hf": 0.06, "Zr": 0.0, "Rb": 0.0}, "lowest_empty_state_shares": {"O": 0.38, "Si": 0.0, "Hf": 0.6, "Zr": 0.02, "Rb": 0.0}, "threshold_shift_V": -0.203, "largest_force_left_eV_per_angstrom": 0.069, "dopants": {"Rb": {"effective_coordination_number": 5.7, "oxygen_bond_angstrom": 2.968, "share_of_its_oxygens_on_Si": 0.55, "share_of_its_oxygens_on_Hf": 0.45}, "Zr": {"effective_coordination_number": 5.19, "oxygen_bond_angstrom": 2.059, "share_of_its_oxygens_on_Si": 0.21, "share_of_its_oxygens_on_Hf": 0.68}}, "Si_O_Si_bridges": 46, "oxygens_on_one_Si": 5, "O_O_bonds": 0}, "structure_from_the_learned_potentials": {"cell_angstrom": [10.5, 10.5, 29.0], "elements": "O O Si O O O O Si Si O O Si O O O Si O O Si Si Si O O Si O O O Si O O Si Si O O O O O Si Si O O O Si Si O O Si O O Si O O O O O O O O O Si O Si Si O O O O Si Si O O Si Hf O O O Hf Hf O O O Hf O Hf O Hf Hf O O Hf Hf O O O O Hf O O O O Hf Hf O Hf Hf O O O O O O O O O Hf Hf Hf Hf O O O O O Hf O O Hf O O O O Hf O O O Hf Hf O O O Hf O O O O Zr Rb O Zr Rb O O Rb O Rb O Zr O O O Zr O", "tags": "100010111010110001101101111100110011101101010001000101011110010100001000112212121111212222222122211212122112112211121222122111111112122211221221111111111111111111", "positions_angstrom": [[9.635, 2.522, 10.56], [0.514, 7.755, 7.85], [7.578, 5.099, 5.888], [5.448, 2.96, 7.242], [10.303, 0.049, 10.934], [6.96, 9.418, 5.671], [8.25, 5.9, 11.573], [8.134, 2.181, 11.111], [2.655, 0.5, 9.367], [1.35, 4.02, 5.304], [1.286, 9.587, 12.809], [0.034, 3.964, 6.288], [1.308, 1.51, 9.374], [4.336, 9.224, 12.368], [3.249, 5.728, 5.534], [6.077, 6.374, 8.142], [7.47, 6.648, 5.314], [9.75, 6.387, 9.491], [10.29, 1.196, 9.804], [3.808, 7.034, 6.298], [5.408, 2.892, 10.746], [7.016, 3.302, 10.801], [5.039, 7.69, 5.469], [7.837, 0.421, 13.41], [9.728, 8.123, 11.637], [7.823, 0.78, 10.356], [5.439, 1.359, 10.281], [6.654, 6.239, 11.336], [6.71, 7.757, 7.575], [0.316, 5.029, 7.48], [6.45, 0.325, 9.606], [2.752, 8.819, 12.421], [4.504, 6.445, 7.672], [2.979, 3.756, 7.375], [8.188, 1.887, 12.723], [2.836, 10.47, 10.842], [0.407, 5.843, 11.753], [4.164, 3.02, 8.199], [9.621, 6.595, 11.083], [9.272, 10.091, 13.366], [4.05, 3.232, 5.051], [1.815, 5.948, 9.486], [5.555, 2.891, 5.636], [10.281, 9.54, 12.174], [9.461, 0.794, 8.482], [3.743, 1.508, 8.608], [9.966, 0.881, 6.952], [5.956, 9.39, 10.144], [0.534, 10.145, 6.64], [2.902, 4.169, 5.784], [2.411, 9.718, 8.379], [6.253, 6.234, 9.754], [6.595, 4.036, 5.124], [4.663, 2.868, 12.152], [0.008, 2.388, 6.676], [6.713, 10.182, 12.563], [6.471, 7.701, 11.975], [2.804, 5.05, 11.876], [2.388, 7.648, 11.35], [0.559, 6.25, 8.49], [9.084, 4.483, 5.722], [5.803, 9.134, 11.75], [1.488, 8.949, 7.294], [4.623, 3.748, 9.592], [8.576, 0.774, 6.142], [6.12, 1.372, 5.461], [6.996, 5.216, 7.423], [7.029, 0.372, 6.397], [1.907, 6.128, 11.112], [2.605, 8.134, 6.408], [6.599, 0.377, 8.021], [6.583, 7.89, 5.95], [0.421, 7.49, 20.138], [5.275, 5.434, 20.044], [6.539, 5.586, 23.941], [1.62, 0.338, 22.135], [6.686, 5.689, 16.414], [2.731, 9.085, 22.417], [2.881, 8.081, 13.924], [9.396, 3.836, 21.936], [3.238, 3.109, 14.492], [3.361, 9.085, 18.314], [3.88, 5.534, 14.972], [9.104, 5.577, 18.378], [4.096, 2.088, 23.905], [3.655, 1.794, 18.75], [0.144, 0.335, 23.522], [4.15, 0.339, 21.941], [9.345, 2.088, 23.896], [2.734, 2.088, 22.426], [7.98, 5.585, 22.413], [9.343, 5.591, 23.892], [6.54, 9.081, 23.941], [7.214, 0.953, 18.014], [1.287, 2.086, 23.949], [5.395, 0.332, 23.526], [4.147, 3.835, 21.942], [10.484, 2.152, 19.996], [2.483, 2.22, 20.311], [6.866, 3.834, 22.134], [3.708, 5.88, 18.784], [5.394, 7.333, 23.519], [3.78, 9.379, 16.417], [5.394, 3.834, 23.527], [7.982, 2.085, 22.418], [7.821, 5.596, 20.308], [2.416, 5.538, 20.251], [1.617, 3.836, 22.135], [7.253, 6.79, 18.136], [10.008, 9.195, 20.16], [9.394, 7.335, 21.93], [6.867, 0.334, 22.131], [2.804, 3.773, 18.112], [8.706, 2.422, 16.375], [6.819, 2.017, 16.251], [0.142, 3.836, 23.524], [1.094, 3.858, 19.773], [2.73, 5.588, 22.419], [1.286, 5.588, 23.943], [9.398, 0.34, 21.934], [10.053, 0.499, 18.101], [4.145, 7.333, 21.935], [6.539, 2.082, 23.945], [9.061, 2.198, 18.379], [5.283, 2.301, 19.833], [2.071, 8.842, 20.012], [6.461, 0.502, 19.816], [4.696, 10.458, 19.024], [7.799, 2.095, 20.276], [10.21, 7.226, 18.302], [4.991, 5.144, 17.437], [0.142, 7.335, 23.516], [7.137, 9.125, 20.238], [1.613, 7.336, 22.124], [4.097, 9.084, 23.891], [7.98, 9.085, 22.411], [6.524, 3.879, 19.969], [2.219, 0.372, 18.318], [6.864, 7.335, 22.124], [1.288, 9.083, 23.941], [0.647, 0.246, 19.749], [9.346, 9.086, 23.886], [4.095, 5.588, 23.896], [8.656, 5.606, 16.351], [7.24, 0.64, 14.883], [3.954, 3.789, 16.195], [9.382, 4.249, 14.113], [5.928, 7.273, 15.548], [6.444, 7.22, 19.899], [8.484, 9.007, 16.796], [10.298, 3.881, 18.147], [4.725, 2.071, 16.974], [1.426, 0.316, 15.585], [7.494, 3.896, 18.249], [1.907, 2.122, 12.181], [5.774, 5.303, 12.284], [4.165, 4.528, 13.187], [4.66, 7.716, 19.117], [10.421, 5.47, 20.112], [6.11, 3.827, 15.478], [3.925, 7.579, 15.515], [2.888, 7.133, 17.388]]}, "structure_after_r2SCAN": {"cell_angstrom": [10.5, 10.5, 29.0], "elements": "O O Si O O O O Si Si O O Si O O O Si O O Si Si Si O O Si O O O Si O O Si Si O O O O O Si Si O O O Si Si O O Si O O Si O O O O O O O O O Si O Si Si O O O O Si Si O O Si Hf O O O Hf Hf O O O Hf O Hf O Hf Hf O O Hf Hf O O O O Hf O O O O Hf Hf O Hf Hf O O O O O O O O O Hf Hf Hf Hf O O O O O Hf O O Hf O O O O Hf O O O Hf Hf O O O Hf O O O O Zr Rb O Zr Rb O O Rb O Rb O Zr O O O Zr O", "tags": "100010111010110001101101111100110011101101010001000101011110010100001000112212121111212222222122211212122112112211121222122111111112122211221221111111111111111111", "positions_angstrom": [[9.663, 2.707, 10.401], [0.514, 7.755, 7.85], [7.578, 5.099, 5.888], [5.448, 2.96, 7.242], [10.326, 0.288, 10.994], [6.96, 9.418, 5.671], [8.291, 6.07, 11.574], [8.196, 2.354, 11.044], [2.648, 0.505, 9.344], [1.35, 4.02, 5.304], [1.331, 9.637, 12.725], [0.034, 3.964, 6.288], [1.335, 1.539, 9.345], [4.454, 9.532, 12.29], [3.249, 5.728, 5.534], [6.077, 6.374, 8.142], [7.47, 6.648, 5.314], [9.751, 6.415, 9.477], [10.294, 1.312, 9.766], [3.808, 7.034, 6.298], [5.431, 2.972, 10.743], [7.025, 3.422, 10.766], [5.039, 7.69, 5.469], [7.987, 0.607, 13.379], [9.687, 8.344, 11.488], [7.874, 0.95, 10.311], [5.469, 1.428, 10.285], [6.69, 6.356, 11.326], [6.71, 7.757, 7.575], [0.316, 5.029, 7.48], [6.513, 0.419, 9.608], [2.86, 9.066, 12.19], [4.504, 6.445, 7.672], [2.979, 3.756, 7.375], [8.35, 2.044, 12.64], [2.788, 10.431, 10.832], [0.46, 6.144, 11.753], [4.164, 3.02, 8.199], [9.636, 6.778, 11.043], [9.384, 10.226, 13.388], [4.05, 3.232, 5.051], [1.822, 5.979, 9.472], [5.555, 2.891, 5.636], [10.325, 9.68, 12.148], [9.461, 0.794, 8.482], [3.743, 1.508, 8.608], [9.966, 0.881, 6.952], [6.122, 9.47, 10.164], [0.534, 10.145, 6.64], [2.902, 4.169, 5.784], [2.411, 9.718, 8.379], [6.273, 6.305, 9.75], [6.595, 4.036, 5.124], [4.67, 2.977, 12.14], [0.008, 2.388, 6.676], [6.88, 10.3, 12.572], [6.446, 7.789, 12.018], [2.778, 5.172, 11.862], [2.563, 7.786, 11.19], [0.559, 6.25, 8.49], [9.084, 4.483, 5.722], [5.93, 9.278, 11.77], [1.488, 8.949, 7.294], [4.613, 3.778, 9.572], [8.576, 0.774, 6.142], [6.12, 1.372, 5.461], [6.996, 5.216, 7.423], [7.029, 0.372, 6.397], [1.961, 6.3, 11.075], [2.605, 8.134, 6.408], [6.599, 0.377, 8.021], [6.583, 7.89, 5.95], [0.925, 7.85, 19.947], [5.751, 5.841, 19.894], [7.079, 5.983, 23.765], [2.16, 0.735, 21.959], [7.048, 6.038, 16.229], [3.271, 9.482, 22.24], [3.062, 8.268, 13.718], [9.936, 4.233, 21.76], [3.38, 3.359, 14.531], [3.828, 9.467, 18.105], [4.121, 5.799, 14.87], [9.535, 5.967, 18.178], [4.636, 2.485, 23.729], [4.123, 2.138, 18.639], [0.684, 0.731, 23.346], [4.69, 0.735, 21.765], [9.885, 2.484, 23.72], [3.274, 2.484, 22.249], [8.521, 5.982, 22.237], [9.884, 5.987, 23.716], [7.08, 9.478, 23.765], [7.664, 1.337, 17.885], [1.828, 2.483, 23.773], [5.935, 0.729, 23.35], [4.687, 4.232, 21.765], [10.944, 2.544, 19.802], [2.936, 2.582, 20.166], [7.406, 4.23, 21.958], [4.188, 6.314, 18.643], [5.934, 7.729, 23.343], [4.111, 9.709, 16.17], [5.934, 4.23, 23.35], [8.522, 2.481, 22.242], [8.303, 5.983, 20.125], [2.88, 5.945, 20.082], [2.157, 4.232, 21.959], [7.653, 7.146, 17.953], [10.515, 9.561, 20.017], [9.934, 7.731, 21.754], [7.407, 0.731, 21.955], [3.191, 4.102, 17.986], [9.12, 2.74, 16.186], [7.207, 2.398, 16.142], [0.682, 4.232, 23.348], [1.557, 4.239, 19.573], [3.271, 5.984, 22.243], [1.826, 5.985, 23.767], [9.938, 0.736, 21.758], [10.51, 0.86, 17.948], [4.685, 7.73, 21.759], [7.079, 2.479, 23.769], [9.516, 2.568, 18.2], [5.751, 2.681, 19.7], [2.569, 9.208, 19.808], [6.923, 0.89, 19.676], [5.174, 10.826, 18.839], [8.28, 2.493, 20.111], [10.625, 7.618, 18.13], [5.387, 5.472, 17.31], [0.682, 7.732, 23.34], [7.613, 9.517, 20.065], [2.153, 7.733, 21.948], [4.637, 9.48, 23.715], [8.521, 9.481, 22.235], [6.985, 4.267, 19.825], [2.688, 0.746, 18.154], [7.405, 7.732, 21.948], [1.828, 9.479, 23.765], [1.121, 0.629, 19.587], [9.886, 9.483, 23.71], [4.635, 5.985, 23.72], [9.024, 5.99, 16.162], [7.435, 0.926, 14.842], [4.288, 4.114, 16.133], [9.898, 4.534, 14.11], [6.201, 7.557, 15.339], [6.919, 7.612, 19.733], [8.919, 9.378, 16.633], [10.733, 4.265, 17.95], [5.144, 2.425, 16.864], [1.848, 0.745, 15.468], [7.915, 4.248, 18.081], [1.979, 2.239, 12.15], [5.827, 5.369, 12.224], [4.201, 4.7, 13.131], [5.147, 8.119, 18.916], [10.887, 5.844, 19.913], [6.468, 4.171, 15.354], [4.195, 7.9, 15.281], [3.299, 7.507, 17.25]]}, "run_times": ["melt and quench of 2 cells with the learned potential PET-MAD, 64 runs (162 atoms): 2,123 to 4,220 s each on 4 vCPUs (AMD EPYC, Intel Xeon).", "r²SCAN relaxation, 127 runs (162 atoms): 100 to 1,238 s each on 16 vCPUs (AMD EPYC, Intel Xeon).", "HSE06 single point, 4 runs (162 atoms): 411 to 592 s each on 16 vCPUs (AMD EPYC)."]}